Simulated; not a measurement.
{"formula": "AgGaTeS", "space_group": "I2_12_12_1", "property": "spin–orbit splittings at the band edges", "method": {"name": "r²SCAN with spin–orbit coupling", "program": "dft", "known_error": "In our tests on 11 semiconductors with no atom heavier than tellurium, r²SCAN's split-off energies were typically 5% under the measured ones (in Carrier and Wei, arXiv:cond-mat/0403409), while its gaps are usually too narrow, and its spin splittings have had only one test against measurement (Sakano et al., arXiv:1205.3005)."}, "notes": ["The bands, and so the gap, were made self-consistent with spin–orbit coupling, with no atom moved.", "The remaining notes are on the crystal's structure and ground state.", "r²SCAN+rVV10 puts Cu's and Ag's filled d levels too high, so such a compound's gap is typically 0.6 to 1.1 eV too narrow, and can close."], "structure": {"cell": {"a": 5.803, "b": 6.272, "c": 11.094}, "sites": [["Ag", "4c", 0, 0.25, 0.0898], ["Ga", "4c", 0, 0.25, 0.6168], ["Te", "4a", 0.2521, 0, 0.25], ["S", "4b", 0.25, 0.5513, 0]], "relaxed_in": "r²SCAN+rVV10", "starting_structure": "a calculated one from the Open Quantum Materials Database"}, "values": {"r²SCAN_gap_without_the_coupling_eV": 1.09, "r²SCAN_gap_with_the_coupling_eV": 1.06, "valence_top_at": "Γ", "conduction_bottom_at": "Γ", "valence_spin_splitting_meV": 5, "valence_spin_splitting_coefficient_α_eV_Å": 0.19, "conduction_spin_splitting_meV": 0, "conduction_spin_splitting_coefficient_α_eV_Å": 0.06}, "ground_state": {"method": "r²SCAN+rVV10", "program": "dft", "energy_above_hull_meV_per_atom": 34, "magnetic_order": "none"}, "notes_on_the_results": {"notes": ["Without the coupling, neither edge is a threefold level that lies clear of the other bands, so no split-off energy is given.", "Spins at the valence edge: the band's two branches lie 4.5 meV apart. The edge lies 0.012 Å⁻¹ from Γ, where time reversal makes them meet, and under 1 meV higher than the band there. Near Γ they part by 2αk, with a linear coefficient α of 0.19 eV Å along [0 0 1], 0.12 along [1 0 0], and 0.08 at right angles to both. The spins point towards the point or away from it, in a radial pattern, one way where k lies along [1 0 0] and the other way where it lies across that. Their component along any one axis makes up at most 63% of their squared length, with each direction of k weighted by its splitting squared. Rashba's pattern makes up 0% of the spins' squared length, with the same weights.", "Spins at the conduction edge: the band's two branches lie within 1 meV of each other. Near Γ they part by 2αk, with a linear coefficient α of 0.06 eV Å across [1 0 0] and under 0.05 along it. The spins point towards the point or away from it, in a radial pattern, one way where k lies along [1 0 0] and the other way where it lies across that. Their component along any one axis makes up at most 44% of their squared length, with each direction of k weighted by its splitting squared. Rashba's pattern makes up 0% of the spins' squared length, with the same weights."]}, "run_times": {"this_property": ["r²SCAN single point, 2 runs (8 atoms): 11 s (48 k-points) and 23 s (200 k-points) on 4 vCPUs (AMD EPYC).", "r²SCAN single point with band energies, 3 runs (8 atoms, 48 k-points): from 9 s (bands at 15 k-points) to 18 s (bands at 76 k-points) on 4 vCPUs (AMD EPYC), summing to 36 s.", "r²SCAN+SOC single point with band energies (8 atoms, 48 k-points, with a search for the band edges over many further k-points): 27 s on 16 vCPUs (AMD EPYC).", "Together these used 12 vCPU-minutes."]}}